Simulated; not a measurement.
{"formula": "VCr2Co5", "space_group": "I4/mmm", "property": "altermagnetism and spin splitting", "method": {"name": "r²SCAN", "program": "dft", "known_error": "Its classing of a given order agreed with a second analysis for all 137 antiferromagnets in our tests, so it is as sure as the calculated order and structure."}, "notes": ["In the calculated order, spins are opposed in all of the Co2–V pairs at 2.49 Å and in all of the Co1–V pairs at 2.50 Å. An element's sites are numbered as they come in the structure. The real crystal's pattern can be another.", "The remaining notes are on the crystal's structure and ground state.", "r²SCAN puts the magnetic metals Cr, Fe and Co too low in energy beside many of their compounds, so one that has been made can seem unstable, most of all where that element is among its competing phases.", "r²SCAN can give a metal moments that are too large, or that the real one lacks, and can choose the wrong order."], "caution": "The crystal's structure or ground state is in some doubt; see the notes after the results.", "values": {"is_altermagnet": false, "largest_spin_moment_within_a_sphere_μB": 2.58}, "structure": {"cell": {"a": 3.535, "c": 14.796}, "sites": [["V", "2a", 0, 0, 0], ["Cr", "4e", 0, 0, 0.2531], ["Co", "2b", 0, 0, 0.5], ["Co", "8g", 0, 0.5, 0.1183]], "relaxed_in": "r²SCAN", "starting_structure": "a calculated one from the Alexandria database"}, "ground_state": {"method": "r²SCAN", "program": "dft", "energy_above_hull_meV_per_atom": 124, "magnetic_order": "antiferromagnetic", "kind_of_order_is_decided_in_this_method": false}, "notes_on_the_results": {"notes": ["It isn't an altermagnet, since a translation takes one spin's atoms to the other's, which makes the two spins' bands the same at every k-point. None of the orders that were searched is one.", "The remaining notes are on the crystal's structure and ground state.", "The magnetic order is undecided, since the lowest states are too close to rank with confidence."]}}